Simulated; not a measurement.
{"formula": "MgZnSe2", "space_group": "P-4m2", "property": "point defect", "of": {"defect": "N on Se's site"}, "method": {"name": "r²SCAN+rVV10 supercell at one k-point, searched from several starting structures in PBEsol, corrected for its size, and set against HSE06's band edges", "program": "VASP 6.6.1, with our DFT code for the band edges and the permittivity, and pydefect 0.10.1 for the correction", "known_error": "Twenty-four acceptors' levels were 0.26 eV from measured ones on average, and mostly too deep; formation energies were 0.5 eV off for Schottky and Frenkel pairs, nearly all in halides, and a like calculation of neutral oxygen vacancies was 0.8 eV off."}, "notes": ["Charges from +3 to −1 were calculated, in a supercell of 48 atoms whose images lie 10.8 Å apart. There, at one mean-value k-point, away from Γ, VASP relaxed 25 defect structures with PBEsol, and then, with r²SCAN+rVV10, the best at each charge that the defect held. A relaxation stops, often at its first step in the second functional, once it is predicted to gain under 4 meV more in the first or 8 meV in the second, and that gain is counted. One that runs out of steps may have up to 50 meV left. The size correction (after Kumagai and Oba) uses a static permittivity of 7.8 to 8.1 by axis.", "Only the nearest neighbours are listed, so longer bonds may be left out.", "The remaining notes are on the crystal's structure and ground state.", "The gap in r²SCAN+rVV10 is typically 20 to 30% too narrow, by our tests."], "caution": "Some of these results are doubtful; see the notes after them.", "structure": {"cell": {"a": 4.08, "c": 5.817}, "sites": [["Mg", "1a", 0, 0, 0], ["Zn", "1c", 0.5, 0.5, 0.5], ["Se", "2g", 0, 0.5, 0.2629]], "relaxed_in": "r²SCAN+rVV10", "starting_structure": "an ordered model of a disordered alloy, made by putting other elements into a structure from the Materials Project or the Crystallography Open Database and relaxing it with the learned potential PET-OMat"}, "values": {"stable_charges": null, "transition_levels": null, "formation_energy_with_fermi_level_at_valence_band_top_eV": null, "formation_energy_with_fermi_level_in_mid_gap_eV": null}, "ground_state": {"method": "r²SCAN+rVV10", "program": "our DFT code", "energy_above_hull_meV_per_atom": 30, "magnetic_order": "none"}, "notes_on_the_results": {"notes": ["The band edges are HSE06's, by our DFT code, 2.9 eV apart. Aligned by the mean electrostatic potential, HSE06's valence-band top lies 0.34 eV below r²SCAN+rVV10's, and its conduction-band bottom 0.18 eV above r²SCAN+rVV10's, whose gap is 2.42 eV with the supercell's settings. Unless it is said below, a deep level stays put while those edges move, so its depth changes by that edge's shift.", "The defect's levels aren't settled, since at a charge of +3 the whole cell rearranged. Started from the same rearrangement, the perfect supercell gains nothing that matters in PBEsol, so the rearrangement is the defect's own, and reaches too far for this cell.", "The study goes on without counting those runs of the defect, so none of the numbers below is settled. As the Fermi level rises through the gap, the defect's charge goes from +1 to 0, then −1. (+1/0) isn't settled: it comes out 0.10 eV above the valence-band top and 2.84 eV below the conduction-band bottom, but would move towards the trapped hole's level by as much as that one is too deep. The crossing (+1/−1) doesn't depend on that, and lies 0.33 eV above the valence-band top. (0/−1) lies 0.55 eV above the valence-band top and 2.39 eV below the conduction-band bottom: its hole traps itself on a single N (one with 2 Mg and 2 Zn neighbours). That comes from the closed shell's own orbital, counted from the band edge, which avoids the self-interaction that spreads such a carrier. This level moves with that edge, so HSE06's shift is no part of its depth. In our tests a carrier that spreads this far over its neighbours came out 0.2 to 0.3 eV too deep in a cell of the usual size. A missing state could only deepen the acceptor level.", "At a charge of −1, it has 2 Zn at 1.96 Å and 2 Mg at 2.03 Å, where Se had 2 Zn at 2.46 Å and 2 Mg at 2.55 Å. At a charge of +1, it has 1 Se at 1.99 Å, 1 Zn at 2.01 Å and 2 Mg at 2.07 Å, where Se had 2 Zn at 2.46 Å and 2 Mg at 2.55 Å, and lies 1.2 Å off the site, and one Se atom has moved 1.2 Å towards the defect's site. At a charge of 0 the defect has the trapped hole. 44% of its orbital is on one N. The N's 2 bonds to Zn, of 1.96 Å, lengthen by 0.02 Å, and its 2 bonds to Mg, of 2.03 Å, lengthen by 0.11 Å.", "Formation energy, not settled: 1.69 eV with the Fermi level in mid-gap (2.50 eV at the valence-band top and 0.22 eV at the conduction-band bottom), under the conditions of growth that favour the defect most, with chemical potentials, counted from the elements at 0 K, of −1.03 eV for N and −1.66 eV for Se, in equilibrium with N₂ gas at 1000 K and 1 bar, elemental Zn and solid MgSe from the Materials Project. These energies put the crystal 30 meV per atom above its competing phases of other formulas, which is within the functional's error, so it is taken as level with them, which narrows the chemical potentials' range or fixes them.", "At a charge of 0 the defect can capture an electron from the conduction-band bottom, which frees 2.39 eV. Its luminescence isn't settled, since its levels aren't, so these numbers are only for information. The atoms then move, by 1.6 amu^½ Å in mass-weighted distance, and give 0.29 eV to phonons, so the emission peaks at 2.09 eV. Of that relaxation, 0.12 eV is the correction for the cell's size, mostly for the ions' polarisation beyond it. The motion and its forces are only those within the cell. By the forces that set off that motion, the phonons' mean energy is 42 meV, and so the Huang–Rhys factor is 7.1. That makes the band 0.26 eV wide at half its height in the cold, and 0.32 eV at 300 K. The two states' parabolas cross 3.7 eV up, which is the classical barrier to capture without light. Any error in HSE06's gap passes into these energies.", "At a charge of +3 at least one starting structure didn't settle, or rearranged the whole cell, and is left out.", "These further numbers aren't settled. A state at a charge of +3 isn't counted, since the whole cell rearranged. If it is counted, then by r²SCAN+rVV10's own states, at +3, +2, +1, 0 and −1, without the trapped one, the uncounted state at a charge of +3 misses being stable by 0.10 eV.", "The remaining notes are on the crystal's structure and ground state.", "Another structure of this formula, one from Alexandria in space group Pna2_1, lies 6 meV per atom below the crystal."]}, "run_times": {"this_property": ["Our DFT code, r²SCAN single point, 2 runs (4 atoms): 5 s (96 k-points) and 6 s (392 k-points) on 4 vCPUs (AMD EPYC).", "Our DFT code, r²SCAN single point with band energies, 3 runs (4 atoms): from 4 s (96 k-points, bands at 3 k-points) to 8 s (96 k-points, bands at 78 k-points) on 4 vCPUs (AMD EPYC), summing to 17 s.", "Our DFT code, HSE06 single point with band energies (4 atoms, 108 k-points, bands at 1 k-point): 15 s on 16 vCPUs (AMD EPYC).", "Our DFT code, r²SCAN DFPT Γ-point phonons, permittivity and Born charges with their ground state (4 atoms, 150 k-points, further k-points of its own for the field's response): 31 s on 4 vCPUs (AMD EPYC).", "pydefect, finite-size charge corrections, 35 runs: 2 to 4 s each on 4 vCPUs (Intel Xeon), summing to 91 s.", "Its runs, timed or not, include those on the perfect crystal, and any on an element, but not those behind its hull of competing phases."]}}